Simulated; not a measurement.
{"formula": "Sc2Rh3In", "space_group": "P4/mmm", "property": "Bader charges", "method": {"name": "r²SCAN, with Bader's analysis of the density", "program": "our DFT code", "known_error": "In our tests on over 100 crystals, our DFT code's and VASP's mean charges of an element differed by 0.01 e in the median, and by about 0.3 e at most, in perchlorates, where our DFT code's match a calculation with all the electrons."}, "notes": ["Sites are numbered by element in the order of the structure's list, and are given only where an element's atoms differ by 0.05 e or more.", "A Bader charge is not an oxidation state: in a salt it's usually smaller, and in an alloy it also counts how the atoms share the space.", "Our own script averages the atoms' charges, and gives any maximum of the density on a bond between two like atoms of a non-metal or metalloid to those atoms.", "Electrons between the atoms, as in an electride, count as an atom's unless the density has a maximum there."], "caution": "The crystal's structure or ground state is in some doubt; see the notes after the results.", "structure": {"cell": {"a": 3.224, "c": 9.511}, "sites": [["Sc", "2g", 0, 0, 0.1681], ["Rh", "1c", 0.5, 0.5, 0], ["Rh", "2h", 0.5, 0.5, 0.3308], ["In", "1b", 0, 0, 0.5]], "relaxed_in": "r²SCAN", "starting_structure": "a calculated one from the Alexandria database"}, "values": {"mean_charges_e": {"Sc": 1.58, "Rh": -1.24, "In": 0.57}, "charges_of_unlike_sites_e": {"Rh1": -1.52, "Rh2": -1.1}, "mean_basin_volumes_Å3": {"Sc": 9.9, "Rh": 21.1, "In": 15.6}}, "ground_state": {"method": "r²SCAN", "program": "our DFT code", "energy_above_hull_meV_per_atom": 59, "magnetic_order": "none"}, "notes_on_the_results": {"notes": ["The remaining notes are on the crystal's structure and ground state.", "Another structure of this formula, one from Alexandria in space group P-3m1, lies 51 meV per atom below the crystal."]}, "run_times": {"this_property": ["Our DFT code, r²SCAN single point with Bader charges (6 atoms, 864 k-points): 21 s on 4 vCPUs (Intel Xeon)."]}}